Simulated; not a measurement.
{"material": "amorphous Bi₄₆Al₄₀Te₁₄ oxide", "nominal_atomic_percent": {"Al": 15.56, "Bi": 17.9, "O": 61.09, "Te": 5.45}, "how_its_cells_were_made": "The learned potential PET-MAD-S 1.6 cooled 6 melts of about 101 atoms (starting temperature 3600 to 3900 K) at 80 to 86 K/ps, with its pressure corrected to DFT's, to 45% of their starting temperature, and then to 300 K in a few ps. VASP, in r²SCAN+rVV10 without spin, then relaxed each glass's atoms and volume at 0 K. Springs kept the hot anions from pairing. So fast a quench leaves more disorder than a real glass has, and the composition may really crystallise or unmix.", "cell": "Number 1 of 6. One cell's values scatter about the glass's.", "atoms_in_the_cell": {"Al": 16, "Bi": 18, "O": 61, "Te": 5}, "structure": {"method": "A learned potential's quench, last relaxed in r²SCAN+rVV10 by our DFT code.", "cubic_cell_side_angstrom": 11.53, "positions_angstrom": {"Al": [[10.71, 3.87, 2.18], [1.96, 4.71, 0.87], [3.51, 3.27, 5.58], [4.32, 10.25, 5.18], [5.76, 5.66, 1.88], [10.56, 6.54, 7.59], [8.62, 5.9, 1.45], [10.37, 2.39, 4.86], [8.64, 4.08, 8.14], [4.05, 3.27, 2.45], [8.52, 8.97, 1.66], [1.58, 0.68, 5.79], [1.7, 5.08, 3.92], [0.5, 1.14, 2.77], [6.02, 9.75, 7.6], [5.78, 4.46, 7.89]], "Bi": [[6.41, 3.28, 11.18], [9.95, 0.81, 0.29], [6.85, 3.71, 4.52], [4.3, 1.86, 8.22], [4.47, 7.08, 4.3], [3.31, 11.37, 2.24], [1.49, 8.74, 4.64], [0.26, 7.82, 10.34], [6.49, 0.68, 2.9], [10.41, 4.21, 10.61], [7.53, 7.17, 6.67], [9.79, 10.55, 4.12], [3.92, 7.43, 8.82], [9.69, 9.69, 8.16], [7.73, 7.3, 10.4], [3.48, 8.02, 0.53], [9.86, 5.75, 4.56], [0.67, 3.74, 7.24]], "O": [[2.09, 4.23, 5.35], [5.97, 6.19, 7.71], [2.03, 8.4, 7.04], [4.91, 7.25, 10.69], [4.42, 1.62, 1.96], [0.24, 1.68, 10.69], [8.78, 7.38, 2.33], [10.0, 8.07, 6.88], [11.29, 5.56, 6.31], [4.92, 4.25, 1.29], [0.02, 5.14, 3.46], [1.69, 1.39, 1.55], [2.32, 6.73, 4.17], [9.51, 6.08, 11.44], [8.16, 10.18, 2.89], [3.63, 9.02, 4.07], [6.58, 11.43, 7.7], [0.05, 6.27, 8.98], [7.39, 8.69, 8.09], [4.59, 11.48, 3.96], [10.63, 0.26, 2.18], [5.55, 9.31, 5.97], [9.29, 1.02, 4.71], [0.2, 2.07, 5.95], [9.79, 2.83, 0.8], [5.08, 10.64, 0.87], [10.28, 9.25, 1.32], [7.2, 3.62, 7.33], [7.48, 0.6, 0.47], [8.26, 3.91, 9.9], [6.41, 5.58, 3.52], [5.34, 1.24, 10.46], [0.58, 11.04, 6.81], [2.39, 2.06, 9.04], [4.44, 3.77, 6.98], [4.66, 6.99, 2.22], [8.38, 10.45, 5.9], [2.39, 8.36, 10.02], [2.52, 4.27, 2.53], [0.23, 9.44, 8.87], [9.23, 4.74, 2.56], [7.04, 5.73, 0.7], [1.31, 8.86, 2.31], [2.53, 3.43, 11.33], [2.22, 6.36, 0.43], [2.88, 1.81, 6.29], [11.21, 2.59, 3.3], [10.95, 7.93, 3.9], [10.26, 3.44, 8.11], [4.7, 9.37, 8.66], [0.23, 4.5, 0.92], [4.53, 3.38, 4.17], [9.58, 8.29, 9.73], [9.35, 3.75, 5.18], [6.6, 1.2, 5.24], [1.35, 0.3, 4.05], [7.03, 2.71, 2.74], [8.88, 5.86, 7.81], [7.56, 8.92, 0.21], [5.27, 3.75, 9.44], [2.94, 10.79, 6.13]], "Te": [[7.9, 0.68, 6.47], [1.89, 10.08, 7.87], [2.1, 1.65, 10.97], [6.21, 11.14, 10.98], [11.29, 7.8, 2.03]]}}, "density": {"method": "The volume that VASP's r²SCAN+rVV10 gave after the learned potential's quench.", "known_error": "It was 4% from the measured density (root mean square) in 45 oxide glasses and dense films.", "g_per_cm3": 6.29}, "thermal_conductivity": {"method": "Calculated by the harmonic theory of Allen and Feldman, in r²SCAN+rVV10 without spin, by our plane-wave PAW DFT code. That relaxed the cell's atoms again at its volume, to 0.003 eV/Å, and found its force constants by perturbation theory, at 500 eV and Γ. They were interpolated to 4×4×4 wavevectors, with the long-ranged forces of the Born charges. A mode's diffusivity sums its couplings to the others by the heat flux, and we gave that sum's delta function a Gaussian's standard deviation of 1 meV, which is four spacings of the lower half of the modes. The modes have Bose–Einstein statistics, and the structure is frozen at every temperature. Anharmonicity, the long free paths of sound waves, any electrons' heat and a film's interfaces are left out.", "known_error": "It usually reads low, and it failed its check on films. For about 55 bulk oxide glasses at room temperature, it gave a median 0.8 of the measured value, and 0.65 to 1.1 for eight in ten. About a quarter of those were measured as diffusivities, which we multiplied by our own heat capacities. For 19 oxide and nitride films the median was 0.8 too, but that range was 0.5 to 1.6, and it predicted the changes between one laboratory's films no better than assuming none. In–Zn and In–Ga–Zn oxides read 0.45 to 0.75, and no oxide of Hf or Zr could be checked. Other temperatures are nearly unchecked, and the cold values can be much lower still, as Si₃N₄'s was at 100 K.", "at_300_k_w_per_m_k": 0.523, "along_x_y_and_z_at_300_k_w_per_m_k": [0.594, 0.463, 0.512], "by_temperature_w_per_m_k": {"100 K": 0.272, "150 K": 0.367, "200 K": 0.437, "250 K": 0.487, "300 K": 0.523, "400 K": 0.568, "500 K": 0.594, "600 K": 0.609}}, "dielectric_response": {"method": "Perturbation theory in r²SCAN+rVV10 by our DFT code, on a shifted 2×2×2 mesh, with the ions' part from the harmonic modes at Γ. One soft mode can dominate that part in a cell.", "known_error": "These weren't themselves checked against measurements. In 356 oxide cells both constants were a median 2% above those of a method in VASP, whose static constant erred by about 25% against measured oxides. That one was 1.6 to 1.8 times too high for five of nine films with much La or Zr, and only 0.4 to 0.6 of the four highest measured constants, those of Nb₂O₅, SrTa₂O₆, LaLuO₃ and a bismuth borate.", "electronic_dielectric_constant": 4.09, "static_dielectric_constant": 20.1, "mean_born_charges_e": {"Al": 2.8, "Bi": 3.86, "O": -2.18, "Te": 3.73}}, "run_times": ["r²SCAN+rVV10 relaxation, perturbation theory with a field and Allen–Feldman sums in our DFT code (100 atoms): 651 s on 16 vCPUs (AMD EPYC)."]}